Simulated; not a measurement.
{"material": "amorphous Ge₈P₇Se₅₄S₃₁", "nominal_atomic_percent": {"Ge": 8.0, "P": 7.0, "S": 31.0, "Se": 54.0}, "how_its_cells_were_made": "A learned potential (a NEP) cooled 6 melts of about 100 atoms (starting temperature 1200 K) at 0.7 K/ps, under 0.3 GPa, and another, PET-MAD, annealed them. VASP, in r²SCAN+rVV10 without spin, then relaxed each glass's atoms and volume at 0 K. The melts were cooled under a load, which was chosen to bring six trial glasses near their measured densities. So fast a quench leaves more disorder than a real glass has, and the composition may really crystallise or unmix.", "cell": "Number 1 of 6. One cell's values scatter about the glass's.", "atoms_in_the_cell": {"Ge": 8, "P": 6, "S": 30, "Se": 52}, "structure": {"method": "A learned potential's quench, last relaxed in r²SCAN+rVV10 by our DFT code.", "cubic_cell_side_angstrom": 14.057, "positions_angstrom": {"Ge": [[3.1, 11.14, 7.46], [1.32, 9.14, 9.73], [8.26, 2.18, 1.4], [0.23, 3.11, 10.73], [1.47, 13.73, 3.69], [3.12, 4.88, 3.99], [4.44, 12.07, 4.91], [5.22, 2.92, 2.95]], "P": [[9.25, 13.17, 3.51], [0.24, 6.14, 2.48], [10.11, 4.91, 9.36], [5.67, 6.52, 11.13], [1.36, 2.17, 7.81], [5.41, 7.18, 13.98]], "S": [[7.27, 13.28, 4.2], [11.97, 10.98, 6.95], [0.4, 2.12, 5.92], [11.37, 1.47, 12.52], [9.97, 2.95, 12.63], [10.51, 11.18, 13.14], [5.64, 8.36, 12.15], [10.08, 4.08, 6.22], [6.76, 6.91, 6.96], [3.1, 1.36, 7.86], [9.74, 3.63, 0.5], [2.76, 10.68, 5.21], [7.61, 13.13, 9.87], [0.81, 4.62, 3.75], [7.52, 1.0, 10.62], [4.11, 3.1, 4.89], [7.65, 8.11, 1.92], [9.45, 9.85, 8.46], [11.04, 6.11, 10.6], [4.67, 6.11, 9.54], [7.74, 6.43, 11.03], [7.39, 6.63, 0.5], [9.47, 11.28, 2.57], [10.35, 13.82, 4.95], [4.98, 5.43, 12.81], [13.99, 1.45, 9.18], [3.65, 14.01, 4.11], [13.61, 9.77, 6.88], [11.49, 9.22, 4.41], [10.52, 5.7, 7.42]], "Se": [[1.51, 4.45, 8.08], [6.45, 9.14, 7.16], [7.55, 3.19, 3.43], [8.5, 10.38, 13.11], [0.86, 11.37, 10.34], [11.5, 2.64, 7.13], [12.92, 0.76, 1.98], [0.02, 14.02, 5.55], [13.67, 5.03, 9.41], [11.61, 7.05, 4.48], [7.3, 9.68, 9.24], [12.06, 12.71, 8.27], [12.3, 8.12, 12.99], [1.02, 8.12, 3.25], [6.37, 1.97, 14.02], [2.15, 14.0, 12.05], [6.19, 11.47, 3.39], [9.59, 0.17, 1.51], [5.17, 12.33, 7.14], [1.8, 7.96, 11.77], [3.4, 9.08, 8.58], [13.62, 9.2, 0.41], [7.23, 12.37, 13.65], [5.06, 0.93, 1.66], [13.4, 2.3, 12.83], [13.65, 8.11, 8.44], [6.09, 1.73, 9.1], [8.17, 6.76, 5.31], [5.13, 11.45, 13.83], [2.81, 1.98, 12.99], [8.75, 13.55, 8.04], [12.99, 5.72, 13.3], [13.16, 12.63, 1.22], [7.33, 1.28, 7.13], [1.6, 9.77, 13.19], [12.05, 6.08, 2.33], [2.53, 3.51, 11.2], [11.07, 11.86, 11.0], [1.32, 7.5, 5.5], [6.51, 7.5, 3.69], [7.94, 4.55, 9.81], [0.96, 5.83, 0.32], [4.08, 13.37, 10.82], [0.42, 11.68, 2.99], [1.16, 1.3, 2.01], [4.4, 11.22, 11.58], [10.33, 2.65, 9.17], [1.21, 12.35, 8.22], [10.82, 9.68, 10.1], [9.35, 9.86, 4.26], [4.11, 4.75, 1.84], [3.52, 6.72, 5.44]]}}, "density": {"method": "The volume that VASP's r²SCAN+rVV10 gave after the learned potential's quench.", "known_error": "It was about 4% under the measured density in 32 chalcogenide glasses and films.", "g_per_cm3": 3.49}, "thermal_conductivity": {"method": "Calculated by the harmonic theory of Allen and Feldman, in r²SCAN+rVV10 without spin, by our plane-wave PAW DFT code. That relaxed the cell's atoms again at its volume, to 0.003 eV/Å, and found its force constants by perturbation theory, at 300 eV and Γ. They were interpolated to 4×4×4 wavevectors, with the long-ranged forces of the Born charges. A mode's diffusivity sums its couplings to the others by the heat flux, and we gave that sum's delta function a Gaussian's standard deviation of 0.49 meV, which is four spacings of the lower half of the modes. The modes have Bose–Einstein statistics, and the structure is frozen at every temperature. Anharmonicity, the long free paths of sound waves, any electrons' heat and a film's interfaces are left out.", "known_error": "It usually reads low, and it failed its check on changes. For about 35 chalcogenide glasses and films at room temperature, it gave a median of about 0.75 of the measured value, and 0.6 to 1.15 for eight in ten. Most bulk selenides read about 0.7, as did Ge₂Sb₂Te₅, the best-measured film, while one laboratory's films and two Te-rich glasses mostly read high. It followed the changes among bulk Ge–Ga–Se glasses, but among like tellurides it did worse than assuming none. Other temperatures are unchecked, and many such glasses soften or crystallise below 600 K.", "at_300_k_w_per_m_k": 0.132, "along_x_y_and_z_at_300_k_w_per_m_k": [0.148, 0.116, 0.131], "by_temperature_w_per_m_k": {"100 K": 0.121, "150 K": 0.127, "200 K": 0.129, "250 K": 0.131, "300 K": 0.132, "400 K": 0.132, "500 K": 0.133, "600 K": 0.133}}, "dielectric_response": {"method": "Perturbation theory in r²SCAN+rVV10 by our DFT code, on one shifted k-point, with the ions' part from the harmonic modes at Γ. One soft mode can dominate that part in a cell.", "known_error": "These weren't checked against measurements, and defect levels in a quenched cell's gap can inflate them. In 99 chalcogenide cells the electronic constant was a median 6% above that of a method in VASP, and the static one 9%. In this cell, the program warned that the k-points may be too few for this response.", "electronic_dielectric_constant": 6.33, "static_dielectric_constant": 8.8, "mean_born_charges_e": {"Ge": 2.44, "P": 2.27, "S": -0.69, "Se": -0.24}}, "run_times": ["r²SCAN+rVV10 relaxation, perturbation theory with a field and Allen–Feldman sums in our DFT code (96 atoms): 803 s on 16 vCPUs (AMD EPYC)."]}